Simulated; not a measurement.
{"material": "amorphous Ge₃₀As₆Te₆₄", "nominal_atomic_percent": {"As": 6.0, "Ge": 30.0, "Te": 64.0}, "how_its_cells_were_made": "A learned potential (a NEP) cooled 6 melts of about 100 atoms (starting temperature 1200 K) at 0.7 K/ps, under 0.3 GPa, and another, PET-MAD, annealed them. VASP, in r²SCAN+rVV10 without spin, then relaxed each glass's atoms and volume at 0 K. The melts were cooled under a load, which was chosen to bring six trial glasses near their measured densities. So fast a quench leaves more disorder than a real glass has, and the composition may really crystallise or unmix.", "cell": "Number 4 of 6. One cell's values scatter about the glass's.", "atoms_in_the_cell": {"As": 6, "Ge": 30, "Te": 64}, "structure": {"method": "A learned potential's quench, last relaxed in r²SCAN+rVV10 by our DFT code.", "cubic_cell_side_angstrom": 15.003, "positions_angstrom": {"As": [[8.09, 13.73, 0.74], [14.06, 13.44, 7.81], [13.65, 5.7, 13.5], [10.68, 9.22, 13.77], [0.4, 9.16, 11.44], [11.52, 0.88, 2.08]], "Ge": [[13.81, 5.41, 4.76], [12.96, 6.23, 6.94], [11.61, 10.97, 7.01], [10.29, 9.8, 10.34], [6.06, 3.29, 13.83], [10.38, 6.13, 10.79], [14.68, 0.46, 10.72], [9.62, 3.23, 13.2], [14.67, 7.3, 8.44], [4.59, 3.42, 7.1], [6.35, 5.14, 10.27], [6.59, 4.39, 3.04], [8.22, 12.65, 8.14], [4.25, 12.32, 4.57], [13.5, 4.83, 0.89], [2.98, 5.35, 4.53], [2.75, 9.95, 13.89], [14.81, 13.84, 3.01], [6.32, 13.45, 11.03], [2.24, 0.53, 5.07], [13.64, 1.74, 14.18], [4.49, 14.37, 7.63], [2.74, 12.02, 2.55], [10.11, 4.32, 7.68], [9.65, 8.84, 2.08], [3.84, 8.71, 6.47], [1.94, 7.21, 11.57], [4.84, 0.37, 13.72], [13.66, 3.46, 12.43], [9.21, 11.66, 11.67]], "Te": [[5.81, 11.88, 8.8], [13.18, 11.23, 9.1], [14.73, 2.54, 1.38], [12.63, 13.52, 1.66], [0.27, 9.68, 7.13], [12.03, 8.73, 0.98], [11.53, 2.52, 11.29], [7.24, 11.78, 2.26], [1.56, 5.57, 13.53], [8.43, 8.04, 11.16], [6.47, 5.66, 12.83], [2.09, 14.44, 1.76], [11.01, 11.85, 13.56], [10.46, 6.87, 7.2], [9.09, 0.24, 2.78], [2.52, 6.08, 1.94], [3.63, 13.88, 11.9], [11.06, 4.74, 1.85], [6.84, 1.26, 12.29], [6.44, 7.32, 8.88], [14.51, 0.52, 4.95], [1.73, 8.34, 4.99], [12.65, 0.21, 9.09], [0.88, 4.14, 5.69], [11.49, 13.38, 6.07], [2.83, 9.84, 8.59], [8.66, 13.76, 5.81], [9.26, 13.87, 10.21], [8.54, 7.01, 3.65], [9.58, 11.05, 3.46], [10.67, 5.68, 13.53], [0.18, 9.3, 14.06], [1.18, 13.76, 9.44], [4.31, 3.7, 9.88], [12.67, 9.29, 5.37], [6.84, 1.99, 7.5], [0.62, 2.87, 10.87], [4.34, 3.11, 4.07], [2.58, 1.69, 7.54], [5.58, 14.47, 1.06], [11.05, 1.17, 14.47], [9.21, 10.21, 7.87], [7.57, 2.98, 0.92], [8.29, 8.84, 14.88], [11.91, 3.67, 4.24], [14.51, 6.67, 2.56], [5.28, 5.95, 1.2], [1.77, 12.23, 13.19], [1.88, 6.04, 9.18], [4.13, 8.58, 12.17], [13.32, 7.75, 10.64], [4.98, 6.25, 6.45], [8.68, 3.11, 5.81], [14.37, 14.51, 13.15], [12.71, 3.71, 7.76], [6.14, 8.13, 2.94], [2.45, 13.0, 6.37], [4.0, 10.21, 1.14], [6.88, 11.64, 12.89], [3.57, 2.58, 14.19], [0.38, 11.32, 3.42], [5.66, 14.45, 5.14], [8.75, 3.97, 10.03], [5.72, 10.3, 5.39]]}}, "density": {"method": "The volume that VASP's r²SCAN+rVV10 gave after the learned potential's quench.", "known_error": "It was about 4% under the measured density in 32 chalcogenide glasses and films.", "g_per_cm3": 5.31}, "thermal_conductivity": {"method": "Calculated by the harmonic theory of Allen and Feldman, in r²SCAN+rVV10 without spin, by our plane-wave PAW DFT code. That relaxed the cell's atoms again at its volume, to 0.003 eV/Å, and found its force constants by perturbation theory, at 300 eV and Γ. They were interpolated to 4×4×4 wavevectors, with the long-ranged forces of the Born charges. A mode's diffusivity sums its couplings to the others by the heat flux, and we gave that sum's delta function a Gaussian's standard deviation of 0.29 meV, which is four spacings of the lower half of the modes. The modes have Bose–Einstein statistics, and the structure is frozen at every temperature. Anharmonicity, the long free paths of sound waves, any electrons' heat and a film's interfaces are left out.", "known_error": "It usually reads low, and it failed its check on changes. For about 35 chalcogenide glasses and films at room temperature, it gave a median of about 0.75 of the measured value, and 0.6 to 1.15 for eight in ten. Most bulk selenides read about 0.7, as did Ge₂Sb₂Te₅, the best-measured film, while one laboratory's films and two Te-rich glasses mostly read high. It followed the changes among bulk Ge–Ga–Se glasses, but among like tellurides it did worse than assuming none. Other temperatures are unchecked, and many such glasses soften or crystallise below 600 K.", "at_300_k_w_per_m_k": 0.133, "along_x_y_and_z_at_300_k_w_per_m_k": [0.14, 0.131, 0.128], "by_temperature_w_per_m_k": {"100 K": 0.125, "150 K": 0.13, "200 K": 0.131, "250 K": 0.132, "300 K": 0.133, "400 K": 0.133, "500 K": 0.134, "600 K": 0.134}}, "dielectric_response": {"method": "Perturbation theory in r²SCAN+rVV10 by our DFT code, on one shifted k-point, with the ions' part from the harmonic modes at Γ. One soft mode can dominate that part in a cell.", "known_error": "These weren't checked against measurements, and defect levels in a quenched cell's gap can inflate them. In 99 chalcogenide cells the electronic constant was a median 6% above that of a method in VASP, and the static one 9%. In this cell, the program warned that the k-points may be too few for this response.", "electronic_dielectric_constant": 16.2, "static_dielectric_constant": 25.3, "mean_born_charges_e": {"As": 1.21, "Ge": 2.01, "Te": -1.06}}, "run_times": ["r²SCAN+rVV10 relaxation, perturbation theory with a field and Allen–Feldman sums in our DFT code (100 atoms): 2,997 s on 16 vCPUs (AMD EPYC)."]}